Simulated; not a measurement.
{"formula": "RbZn2(BO3)Br2", "space_group": "R32", "property": "phonon spectrum", "method": {"name": "harmonic phonons by finite displacements in r²SCAN", "program": "The DFT code for the forces and phonopy 4.13 for the interpolation, with our own scripts for the force constants and sums", "known_error": "In our tests of r²SCAN on insulators without moments, the highest optical frequency at Γ, without any longitudinal shift, was typically 1.3% from the measured one (91 crystals) and the entropy at 298 K 1.2% (62), with nine in ten within about 6 and 4%, but one soft polar mode was 30% too low."}, "notes": ["The force constants are from frozen waves at 4 distinct wavevectors, on a superlattice that is at least 9 Å across.", "The LO–TO splitting is from Born charges and ε∞ found by perturbation theory with r²SCAN.", "The optical frequencies at Γ are without the shift of the longitudinal modes.", "On a superlattice under 10 Å across the displacements may be off by 5% or more, since it has few of the long waves on which they rest.", "The sums over the modes are given whether or not the crystal survives to each temperature, and leave out anharmonicity and thermal expansion.", "An instability between the calculated wavevectors could be missed, as could a weak one to a uniform strain.", "The Debye temperature is that of a Debye spectrum with the same mean frequency, and can lie far from the usual one, which rests on the sound waves.", "The dispersion's lines are in the reciprocal axes of the conventional cell, and run from Γ up to the wave that doubles the primitive cell. A point with * is interpolated, which is least sure for the lowest branches, and can make a real mode imaginary. At ζ = 0 the longitudinal modes have their shift for that direction. On a superlattice under 10 Å across, a low mode with * can be off by half or more, as one was in our test of HfVGe. Here the interpolation may well make the lowest modes too soft.", "Wavevectors q are in the reciprocal axes of the conventional cell.", "The remaining notes are on the crystal's structure and ground state.", "The gap in r²SCAN is typically 20 to 30% too narrow, by our tests."], "caution": "Some of these results are doubtful; see the notes after them.", "structure": {"cell": {"a": 4.986, "c": 29.466}, "sites": [["Rb", "3a", 0, 0, 0], ["Zn", "6c", 0, 0, 0.1902], ["B", "3b", 0, 0, 0.5], ["O", "9e", 0.2759, 0, 0.5], ["Br", "6c", 0, 0, 0.2717]], "relaxed_in": "r²SCAN", "starting_structure": "a calculated one from the Open Quantum Materials Database"}, "values": {"has_imaginary_modes": false, "highest_frequency_cm-1": 1329, "optical_frequencies_at_gamma_cm-1": [32, 32, 61, 61, 79, 91, 91, 112, 164, 164, 194, 199, 218, 218, 235, 390, 390, 490, 691, 691, 711, 967, 1257, 1257], "highest_longitudinal_frequency_at_gamma_cm-1": 1311, "frequencies_at_zone_boundary_cm-1": {"q = (1/2, 0, 1/2)": [18, 30, 48, 60, 64, 78, 88, 92, 95, 113, 137, 143, 159, 197, 198, 213, 226, 246, 418, 419, 463, 673, 693, 706, 970, 1282, 1328], "q = (0, 0, 3/2)": [18, 18, 25, 25, 41, 61, 61, 70, 91, 91, 121, 164, 164, 194, 218, 218, 236, 239, 390, 390, 497, 691, 691, 721, 967, 1257, 1257], "q = (0, 1/2, 1)": [19, 25, 57, 58, 62, 74, 83, 93, 100, 113, 137, 143, 159, 197, 198, 213, 225, 245, 418, 419, 463, 673, 693, 706, 970, 1282, 1329]}, "dispersion_cm-1": {"(ζ, 0, 0)": {"ζ = 0": [0, 0, 0, 32, 32, 61, 61, 79, 91, 100, 112, 164, 169, 194, 199, 218, 220, 235, 390, 424, 490, 691, 695, 711, 967, 1257, 1311], "ζ = 3/4*": [23, 24, 41, 57, 59, 80, 82, 89, 93, 97, 148, 153, 163, 172, 202, 215, 226, 235, 403, 422, 477, 683, 692, 710, 968, 1269, 1314], "ζ = 3/2": [19, 25, 57, 58, 62, 74, 83, 93, 100, 113, 137, 143, 159, 197, 198, 213, 225, 245, 418, 419, 463, 673, 693, 706, 970, 1282, 1329]}, "(ζ, ζ, 0)": {"ζ = 0": [0, 0, 0, 32, 32, 61, 61, 79, 91, 100, 112, 164, 169, 194, 199, 218, 220, 235, 390, 424, 490, 691, 695, 711, 967, 1257, 1311], "ζ = 1/3*": [17, 42, 47, 60, 67, 74, 86, 89, 95, 96, 135, 156, 156, 199, 199, 223, 223, 245, 420, 420, 459, 682, 682, 706, 972, 1307, 1308], "ζ = 1/2": [19, 25, 57, 58, 62, 74, 83, 93, 100, 113, 137, 143, 159, 197, 198, 213, 225, 245, 418, 419, 463, 673, 693, 706, 970, 1282, 1329]}, "(0, 0, ζ)": {"ζ = 0": [0, 0, 0, 32, 32, 61, 61, 91, 91, 92, 112, 164, 164, 194, 218, 218, 235, 240, 390, 390, 497, 691, 691, 721, 967, 1257, 1257], "ζ = 3/4*": [10, 13, 25, 26, 33, 58, 64, 81, 90, 92, 117, 164, 164, 194, 218, 218, 235, 240, 390, 390, 497, 691, 691, 721, 967, 1257, 1257], "ζ = 3/2": [18, 18, 25, 25, 41, 61, 61, 70, 91, 91, 121, 164, 164, 194, 218, 218, 236, 239, 390, 390, 497, 691, 691, 721, 967, 1257, 1257]}}, "density_of_states": {"bin_width_cm-1": 100, "percent_of_modes": [34, 20, 12, 1, 10, 0, 7, 4, 0, 4, 0, 0, 4, 4]}, "mean_frequency_cm-1": 338, "mean_frequency_by_element_cm-1": {"Rb": 70, "Zn": 184, "B": 901, "O": 510, "Br": 86}, "debye_temperature_of_the_mean_frequency_K": 648, "widest_gap_cm-1": 285, "branch_groups": [{"branches": 18, "range_cm-1": [0, 246], "kinetic_energy_percent": {"Br": 33, "Zn": 31, "O": 18, "Rb": 17}}, {"branches": 2, "range_cm-1": [390, 426], "kinetic_energy_percent": {"O": 66, "Zn": 18, "B": 16}}, {"branches": 1, "range_cm-1": [459, 497], "kinetic_energy_percent": {"O": 79, "B": 11}}, {"branches": 2, "range_cm-1": [673, 695], "kinetic_energy_percent": {"O": 92}}, {"branches": 1, "range_cm-1": [706, 721], "kinetic_energy_percent": {"B": 72, "O": 28}}, {"branches": 1, "range_cm-1": [967, 972], "kinetic_energy_percent": {"O": 99}}, {"branches": 2, "range_cm-1": [1257, 1329], "kinetic_energy_percent": {"B": 73, "O": 27}}], "zero_point_energy_meV_per_atom": 62.8, "vibrational_free_energy_meV_per_atom": {"50 K": 62, "100 K": 56, "200 K": 37, "298 K": 9, "600 K": -114, "1000 K": -331}, "vibrational_entropy_J_per_K_mol_atoms": {"50 K": 6.1, "100 K": 13.3, "200 K": 23.8, "298 K": 31.1, "600 K": 45.9, "1000 K": 57.9}, "isochoric_heat_capacity_J_per_K_mol_atoms": {"50 K": 7.9, "100 K": 12.9, "200 K": 17.2, "298 K": 19.5, "600 K": 22.7, "1000 K": 24.0}, "isochoric_specific_heat_at_298_K_J_per_g_K": 0.403, "mean_on_site_force_constant_N_per_m": {"Rb": 30, "Zn": 175, "B": 627, "O": 351, "Br": 52}}, "ground_state": {"method": "r²SCAN", "program": "dft", "energy_above_hull_meV_per_atom": 0, "magnetic_order": "none"}, "notes_on_the_results": {"notes": ["The zone's boundary is listed only where a wave doubles the cell. The softest mode there has 63% of its kinetic energy on Br and 35% on Rb, and moves the atoms mostly perpendicular to c.", "Every element moves unusually far, at least in one direction, so the interpolation may have made a sound branch too soft. So the displacements are unsettled and may be far off, and the sums at 50 to 200 K are less sure than the rest."]}, "run_times": {"this_property": ["r²SCAN single point, 13 runs (9 atoms, 128 k-points): 13 to 31 s each on 4 vCPUs (AMD EPYC), summing to 5.3 min.", "r²SCAN single point, 34 runs (18 atoms, 64 k-points): 8 to 19 s each on 16 vCPUs (AMD EPYC), summing to 7.8 min.", "r²SCAN DFPT permittivity and Born charges with their ground state (9 atoms, 49 k-points, further k-points of its own for the field's response): 20 s on 4 vCPUs (AMD EPYC).", "phonopy, phonon spectrum and thermal properties from given force constants (9 atoms): 2 s on 4 vCPUs (AMD EPYC).", "phonopy, phonon density of states from given force constants (9 atoms): 2 s on 4 vCPUs (AMD EPYC).", "phonopy, phonon dispersion from given force constants (9 atoms): 1 s on 4 vCPUs (AMD EPYC).", "Together these used 2.5 vCPU-hours."]}}